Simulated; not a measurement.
{"material": "amorphous Ge₀.₈B₀.₂O₁.₉ on GaN", "family": "amorphous insulators on GaN and silicon carbide", "design": {"channel": "GaN", "host": "Ge", "guest": "B", "share": 0.2, "nitrogen": 0}, "what": "one cell of amorphous Ge₀.₈B₀.₂O₁.₉", "formula": "B8Ge32O76", "method": "Quenched from the melt with the learned potential PET-MAD, which also gave the vibrations, and relaxed with its cell in r²SCAN (our DFT code). The gap with vibrations is from one snapshot, so its difference from the gap at rest is noisy. A gap is at Γ. It passes over one filled level for every 20 anions, and up to as many empty ones that are spread over fewer than ten atoms. The optical permittivity is from r²SCAN in VASP.", "check_against_measurements": {"summary": "Barriers for holes were compared with 18 photoemission values from three groups, mostly of simple oxides on GaN. A change of insulator within one group's values was 0.63 eV off, against 1.03 eV for predicting no change, but among the metal oxides alone it was hardly better than predicting no change. Barriers for electrons failed the same check (1.6 eV off, no better than no change), and oxynitrides, the interface's own dipole and the other properties are unchecked.", "properties": {"barrier for holes": {"bar": "missed, with an error in a change of 0.63 eV, where 0.5 was allowed and predicting no change gives 1.03", "least_change_taken_as_resolved": "0.65 eV"}}, "failed": {"barrier for electrons": "an error in a change of 1.63 eV, against a bar of 0.50 and 1.60 for predicting no change"}}, "known_limit": "Against 12 measured cases on GaN and SiC, ten of this method's conduction edges were within about 0.8 eV, as often high as low. MgO's was about 3 eV too low, and that of an oxide of Al and Ti 1.5 eV too high. So a change in the barrier for electrons between insulators was no better than predicting none.", "caveats": ["By our own rule, a cell is partly crystallised if its cations' strongest Bragg peak is over half a perfect crystal's. Glassy ones have 0.15 to 0.4 of it, and some lie between.", "The hybrid's gaps of these glasses can miss those of real films by about 2 eV either way. Silica's is 9.9 eV against a measured 8.9 (Afanas'ev and Stesmans, 2000), and MgO's barriers on GaN are 2.3 eV for holes and 0.1 for electrons, against a measured 1.2 and 2.8 (Supardan and colleagues, 2019)."], "quench_ps": 14.4, "partly_crystallised": false, "density_g_cm3": 3.317, "optical_permittivity_zz": 2.448, "gap_ev": {"r2scan": 3.933, "hse06": 5.102, "dielectric_dependent_pbe0": 7.568, "dielectric_dependent_pbe0_with_vibrations": 7.211}, "cations": {"B": {"anions_around": 3.0, "median_bond_angstrom": 1.374}, "Ge": {"anions_around": 4.031, "median_bond_angstrom": 1.747}}, "largest_force_left_ev_angstrom": 0.037, "structure_from_learned_potential": {"lattice_angstrom": [[12.21, 0.0, 0.0], [0.0, 12.21, 0.0], [0.0, 0.0, 12.21]], "sites_fractional": [["O", 0.0885, 0.5978, 0.976], ["Ge", 0.8259, 0.2974, 0.2089], ["O", 0.0496, 0.7354, 0.6065], ["Ge", 0.5592, 0.5324, 0.0633], ["Ge", 0.2997, 0.7947, 0.1837], ["O", 0.8284, 0.1551, 0.179], ["O", 0.95, 0.5754, 0.6553], ["Ge", 0.6188, 0.3835, 0.2784], ["B", 0.2029, 0.9919, 0.731], ["O", 0.3406, 0.2728, 0.1485], ["O", 0.3289, 0.3166, 0.8012], ["O", 0.7452, 0.9493, 0.1765], ["O", 0.5354, 0.8156, 0.4824], ["O", 0.1823, 0.8686, 0.2288], ["Ge", 0.541, 0.1033, 0.8816], ["O", 0.7317, 0.3273, 0.1028], ["O", 0.5807, 0.9072, 0.0941], ["Ge", 0.4273, 0.2034, 0.2389], ["O", 0.1779, 0.2847, 0.4487], ["O", 0.779, 0.0633, 0.7403], ["O", 0.35, 0.4196, 0.4945], ["Ge", 0.5353, 0.9551, 0.5187], ["O", 0.4028, 0.7934, 0.2819], ["Ge", 0.3445, 0.4151, 0.1382], ["O", 0.0803, 0.1701, 0.2706], ["O", 0.8617, 0.0051, 0.9644], ["Ge", 0.1178, 0.5302, 0.853], ["B", 0.3308, 0.4282, 0.8158], ["O", 0.6006, 0.2293, 0.9249], ["Ge", 0.4913, 0.7322, 0.3778], ["O", 0.1156, 0.6293, 0.7499], ["B", 0.7461, 0.7548, 0.8598], ["Ge", 0.4273, 0.4883, 0.3965], ["O", 0.4164, 0.4921, 0.7817], ["O", 0.9965, 0.8736, 0.4279], ["Ge", 0.7681, 0.9788, 0.8508], ["O", 0.2127, 0.444, 0.0965], ["O", 0.2517, 0.6677, 0.1379], ["O", 0.5947, 0.9692, 0.6512], ["O", 0.0761, 0.6644, 0.3852], ["Ge", 0.7426, 0.7124, 0.2861], ["O", 0.3898, 0.2144, 0.3747], ["Ge", 0.7194, 0.0398, 0.6018], ["O", 0.9879, 0.1642, 0.4959], ["Ge", 0.1034, 0.1679, 0.4146], ["O", 0.4399, 0.4566, 0.0398], ["Ge", 0.3674, 0.0162, 0.0735], ["Ge", 0.1503, 0.5715, 0.1022], ["O", 0.773, 0.8231, 0.3698], ["O", 0.9219, 0.3573, 0.6098], ["O", 0.7374, 0.7287, 0.1433], ["O", 0.557, 0.2636, 0.2261], ["Ge", 0.7031, 0.2115, 0.0224], ["Ge", 0.8513, 0.0246, 0.2319], ["O", 0.6434, 0.0929, 0.0849], ["O", 0.7547, 0.3516, 0.3184], ["O", 0.9654, 0.1794, 0.735], ["O", 0.3523, 0.8729, 0.0746], ["O", 0.3484, 0.2119, 0.5972], ["Ge", 0.8588, 0.9096, 0.4436], ["O", 0.6093, 0.6739, 0.3202], ["O", 0.8293, 0.2177, 0.9477], ["O", 0.2478, 0.4785, 0.8691], ["O", 0.085, 0.8863, 0.0118], ["O", 0.6593, 0.7632, 0.9296], ["O", 0.7765, 0.6558, 0.8177], ["O", 0.1186, 0.0637, 0.7067], ["O", 0.9665, 0.318, 0.2101], ["O", 0.4256, 0.0666, 0.9556], ["Ge", 0.9222, 0.4489, 0.7191], ["Ge", 0.9859, 0.6511, 0.2744], ["Ge", 0.4239, 0.2567, 0.7101], ["O", 0.5227, 0.3582, 0.684], ["O", 0.6166, 0.4941, 0.1884], ["O", 0.3719, 0.4756, 0.2648], ["O", 0.597, 0.5314, 0.7321], ["O", 0.402, 0.9927, 0.476], ["O", 0.8562, 0.0337, 0.3709], ["B", 0.0373, 0.6443, 0.6706], ["Ge", 0.1538, 0.996, 0.9532], ["Ge", 0.3175, 0.2818, 0.4769], ["Ge", 0.6236, 0.7716, 0.0668], ["O", 0.4207, 0.6231, 0.4374], ["O", 0.2683, 0.956, 0.6512], ["O", 0.8039, 0.8432, 0.8248], ["O", 0.4196, 0.0666, 0.1973], ["O", 0.9778, 0.7632, 0.184], ["O", 0.5213, 0.6713, 0.078], ["O", 0.8505, 0.6183, 0.3089], ["O", 0.6307, 0.9927, 0.8907], ["O", 0.0267, 0.179, 0.082], ["O", 0.0259, 0.4255, 0.8175], ["O", 0.0459, 0.5485, 0.197], ["Ge", 0.0877, 0.7752, 0.4758], ["B", 0.0436, 0.1133, 0.7708], ["B", 0.0252, 0.2216, 0.1886], ["Ge", 0.2672, 0.9605, 0.5072], ["O", 0.9776, 0.9883, 0.1777], ["O", 0.6415, 0.0368, 0.4661], ["O", 0.4848, 0.1371, 0.7547], ["O", 0.7759, 0.1748, 0.5717], ["O", 0.2209, 0.8285, 0.4718], ["O", 0.6528, 0.5065, 0.959], ["O", 0.2299, 0.0624, 0.0516], ["Ge", 0.9075, 0.2153, 0.6033], ["B", 0.6581, 0.9867, 0.1176], ["O", 0.1844, 0.0531, 0.4375], ["O", 0.222, 0.9566, 0.8358], ["B", 0.5116, 0.4593, 0.7321], ["Ge", 0.0595, 0.8752, 0.1544], ["Ge", 0.9329, 0.129, 0.9852], ["Ge", 0.7027, 0.5339, 0.8275], ["O", 0.5569, 0.4271, 0.3991], ["O", 0.7982, 0.4351, 0.7887], ["O", 0.0496, 0.0943, 0.8886], ["O", 0.8212, 0.9349, 0.5756]]}, "structure_after_r2scan": {"lattice_angstrom": [[11.897, -0.262, -0.46], [-0.262, 12.481, -0.032], [-0.46, -0.032, 12.251]], "sites_fractional": [["O", 0.108, 0.5967, 0.9679], ["Ge", 0.8461, 0.3023, 0.209], ["O", 0.0719, 0.7137, 0.6032], ["Ge", 0.5639, 0.5349, 0.0584], ["Ge", 0.2973, 0.8022, 0.1919], ["O", 0.8343, 0.161, 0.1982], ["O", 0.9279, 0.5863, 0.6484], ["Ge", 0.6446, 0.3993, 0.2736], ["B", 0.198, 0.9916, 0.7353], ["O", 0.3408, 0.2773, 0.1616], ["O", 0.2951, 0.2731, 0.8006], ["O", 0.7374, 0.9618, 0.1982], ["O", 0.5413, 0.8171, 0.4937], ["O", 0.1844, 0.8773, 0.2322], ["Ge", 0.537, 0.0958, 0.8807], ["O", 0.748, 0.3261, 0.0973], ["O", 0.5814, 0.9086, 0.0827], ["Ge", 0.4459, 0.2111, 0.2395], ["O", 0.2105, 0.2799, 0.4084], ["O", 0.8074, 0.0593, 0.7447], ["O", 0.3898, 0.4123, 0.4898], ["Ge", 0.5452, 0.9557, 0.5202], ["O", 0.4055, 0.801, 0.2942], ["Ge", 0.3505, 0.4161, 0.1424], ["O", 0.0714, 0.1555, 0.2755], ["O", 0.86, 0.0006, 0.9679], ["Ge", 0.0924, 0.5124, 0.8538], ["B", 0.2727, 0.3798, 0.8132], ["O", 0.5967, 0.2239, 0.9228], ["Ge", 0.4993, 0.7344, 0.3845], ["O", 0.1158, 0.5918, 0.7403], ["B", 0.7236, 0.7572, 0.8484], ["Ge", 0.4585, 0.4918, 0.3971], ["O", 0.343, 0.4617, 0.7803], ["O", 0.0009, 0.8546, 0.4312], ["Ge", 0.767, 0.9756, 0.8457], ["O", 0.2137, 0.4489, 0.1057], ["O", 0.2483, 0.6739, 0.151], ["O", 0.6134, 0.9782, 0.6522], ["O", 0.0918, 0.6641, 0.3754], ["Ge", 0.7441, 0.72, 0.2853], ["O", 0.4331, 0.2129, 0.3796], ["Ge", 0.7433, 0.0384, 0.6023], ["O", 0.0143, 0.2138, 0.5006], ["Ge", 0.1135, 0.1719, 0.4161], ["O", 0.4409, 0.4517, 0.0407], ["Ge", 0.3747, 0.0156, 0.0757], ["Ge", 0.1507, 0.572, 0.1041], ["O", 0.7698, 0.8272, 0.3755], ["O", 0.9087, 0.3711, 0.6147], ["O", 0.7385, 0.7442, 0.1443], ["O", 0.5734, 0.281, 0.2196], ["Ge", 0.7091, 0.2104, 0.0204], ["Ge", 0.8596, 0.0328, 0.2458], ["O", 0.6491, 0.091, 0.0764], ["O", 0.7857, 0.3682, 0.3126], ["O", 0.9896, 0.2028, 0.7365], ["O", 0.3513, 0.876, 0.0841], ["O", 0.345, 0.2105, 0.5879], ["Ge", 0.871, 0.9069, 0.4503], ["O", 0.6074, 0.6795, 0.3151], ["O", 0.8316, 0.2108, 0.9453], ["O", 0.1766, 0.4013, 0.8604], ["O", 0.0747, 0.8907, 0.013], ["O", 0.6468, 0.7642, 0.9248], ["O", 0.7351, 0.6626, 0.795], ["O", 0.1204, 0.0689, 0.7101], ["O", 0.9909, 0.3158, 0.2016], ["O", 0.4243, 0.0518, 0.9525], ["Ge", 0.8791, 0.4672, 0.7106], ["Ge", 0.9889, 0.6533, 0.2654], ["Ge", 0.4051, 0.2423, 0.7186], ["O", 0.4937, 0.3581, 0.7215], ["O", 0.643, 0.5038, 0.1794], ["O", 0.3989, 0.4832, 0.2625], ["O", 0.5214, 0.5437, 0.7593], ["O", 0.4068, 0.9971, 0.4884], ["O", 0.8878, 0.0316, 0.3846], ["B", 0.0366, 0.6282, 0.6633], ["Ge", 0.1502, 0.9926, 0.9526], ["Ge", 0.3478, 0.2788, 0.4654], ["Ge", 0.6192, 0.7753, 0.0603], ["O", 0.4391, 0.6202, 0.4426], ["O", 0.266, 0.9593, 0.6609], ["O", 0.7893, 0.8418, 0.8184], ["O", 0.4395, 0.0776, 0.194], ["O", 0.9789, 0.7613, 0.1751], ["O", 0.5198, 0.6681, 0.071], ["O", 0.8529, 0.6289, 0.308], ["O", 0.6292, 0.9929, 0.8788], ["O", 0.0338, 0.1698, 0.0836], ["O", 0.9547, 0.4573, 0.8387], ["O", 0.0357, 0.5522, 0.1836], ["Ge", 0.0996, 0.764, 0.4769], ["B", 0.052, 0.1226, 0.7719], ["B", 0.0332, 0.2141, 0.1881], ["Ge", 0.2695, 0.9647, 0.5181], ["O", 0.9691, 0.9833, 0.1779], ["O", 0.6567, 0.0269, 0.464], ["O", 0.47, 0.1254, 0.7535], ["O", 0.7958, 0.1702, 0.5687], ["O", 0.2311, 0.8317, 0.4788], ["O", 0.6518, 0.512, 0.9533], ["O", 0.2356, 0.0623, 0.0508], ["Ge", 0.9242, 0.2337, 0.6046], ["B", 0.6594, 0.9898, 0.1187], ["O", 0.1751, 0.0521, 0.4536], ["O", 0.2081, 0.9464, 0.8375], ["B", 0.452, 0.4537, 0.7522], ["Ge", 0.0543, 0.8795, 0.1546], ["Ge", 0.9362, 0.1232, 0.98], ["Ge", 0.661, 0.5418, 0.814], ["O", 0.5946, 0.4441, 0.3951], ["O", 0.7379, 0.4542, 0.7396], ["O", 0.0495, 0.0933, 0.8866], ["O", 0.8435, 0.9366, 0.5814]]}, "run_times": ["r²SCAN and HSE06 on the channel's crystal in our DFT code (4 atoms): 11 s on 16 vCPUs (Intel Xeon).", "melt, quench and vibrations of the glass with PET-MAD, 6 runs (116 atoms): 2,607 to 2,742 s each on 4 vCPUs (AMD EPYC).", "r²SCAN relaxation of the glass in our DFT code, 6 runs (116 atoms): 144 to 982 s each on 16 vCPUs (AMD EPYC, Intel Xeon).", "levels of the glass in our DFT code, once with HSE06 and twice with dielectric-dependent PBE0, 6 runs (116 atoms): 396 to 903 s each on 16 vCPUs (AMD EPYC, Intel Xeon).", "melt and quench of the insulator on the channel with PET-MAD, 10 runs (293 atoms): 1,197 to 1,933 s each on 16 vCPUs (AMD EPYC).", "r²SCAN relaxation of the stack in our DFT code, 10 runs (383 atoms): 331 to 1,830 s each on 16 vCPUs (AMD EPYC, Intel Xeon)."]}